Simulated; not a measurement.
{"formula": "Ca4PdGe", "space_group": "C2/c", "property": "relaxed structure and formation energy", "method": {"name": "r²SCAN", "program": "dft", "known_error": "On alloys and other crystals with few anions or none in our tests, it missed measured formation enthalpies by 0.05 eV per atom and volumes by 1.5% on average. Its competing phases and elements may have used any of our builds. Put on one zero, their energies agreed within 0.13 meV per atom in nine of ten, but about one magnetic run in fifty ended in another state."}, "notes": ["A learned potential took the relaxation's first steps, and DFT finished it. No distortion of lower symmetry was looked for, except any that an order of spins or orbitals brings, so the crystal may be unstable against one.", "The hull is built from a list of measured and predicted phases of these elements, in the same method. Most of those were relaxed by a learned potential and then loosely by DFT, which in a few left the potential's cell as it was.", "In our tests the cohesive energies of 22 transition metals missed by 0.4 eV per atom on average, and a compound carries its elements' errors in proportion.", "The states at the Fermi level are averaged over about 0.1 eV.", "A label such as Ca1 counts that element's sites, in the structure's order.", "The formation energy is relative to fcc Ca, fcc Pd (ferromagnetic in r²SCAN, unlike the real metal; the moments lower that metal by about 10 meV per Pd atom) and diamond Ge.", "Our list of phases has no other structure of this formula, so none was compared."], "values": {"formation_energy_eV_per_atom": -0.556, "energy_above_hull_meV_per_atom": 77, "cohesive_energy_eV_per_atom": 3.27, "band_gap_eV": 0.0, "states_at_fermi_level_per_eV_per_atom": 0.49, "unenhanced_sommerfeld_coefficient_mJ_per_K2_per_mol_of_atoms": 1.15, "density_g_per_cm3": 3.2, "volume_Å3_per_atom": 29.35, "magnetic_order": "none", "dimensions_of_bonding": 3, "is_polar": false, "nearest_neighbours_Å": {"Ca–Pd": 2.92, "Ca–Ge": 3.04}, "neighbours": {"Ca1": "2 Ge at 3.11 and 3.14 Å, 2 Pd at 3.11 and 3.19 Å and 8 Ca at 3.51 to 4.01 Å", "Ca2": "2 Pd at 2.92 and 2.97 Å, 2 Ge at 3.04 and 3.17 Å and 9 Ca at 3.51 to 4.01 Å", "Pd": "8 Ca at 2.92 to 3.19 Å and 2 Pd at 3.34 Å", "Ge": "8 Ca at 3.04 to 3.17 Å"}, "lowest_mixture_of_other_formulas": [{"formula": "Ca2Ge", "space_group": "Pnma", "share_of_atoms": 0.5, "formation_energy_eV_per_atom": -0.723, "structure_is_from": "the Materials Project"}, {"formula": "Ca7Pd3", "space_group": "Pnma", "share_of_atoms": 0.333, "formation_energy_eV_per_atom": -0.503, "structure_is_by_analogy": true}, {"formula": "Ca3Pd2", "space_group": "R-3", "share_of_atoms": 0.167, "formation_energy_eV_per_atom": -0.621, "structure_is_from": "the Materials Project"}], "energy_above_that_mixture_meV_per_atom": 77}, "structure": {"cell": {"a": 9.368, "b": 13.664, "c": 6.67, "beta": 124.4}, "sites": [["Ca", "8f", 0.1257, 0.1822, 0.0941], ["Ca", "8f", 0.2013, 0.4448, 0.2653], ["Pd", "4e", 0, 0.0055, 0.25], ["Ge", "4e", 0, 0.6347, 0.25]], "relaxed_in": "r²SCAN", "before_relaxation": {"source": "a calculated one from the Alexandria database", "space_group": "C2/c", "cell": {"a": 9.39, "b": 13.697, "c": 6.685, "beta": 124}, "sites": [["Ca", "8f", 0.1247, 0.1806, 0.0922], ["Ca", "8f", 0.2007, 0.4432, 0.2665], ["Pd", "4e", 0, 0.0054, 0.25], ["Ge", "4e", 0, 0.6353, 0.25]]}}, "notes_on_the_results": {"notes": ["No lower state came from starting with parallel or opposed spins. The first, coarse run had moments, which died in the relaxation."]}, "run_times": {"relaxation_and_ground_state": ["The learned potential PET-MAD, first guess at the structure, which DFT may not use (12 atoms): 14 s on 4 vCPUs (AMD EPYC).", "r²SCAN single point, 2 runs (12 atoms): 16 s (90 k-points, light settings) and 43 s (36 k-points, spin-polarised) on 4 vCPUs (AMD EPYC).", "r²SCAN single point, 9 runs (12 atoms): from 12 s to 45 s (both of those: 90 k-points, spin-polarised, light settings) on 16 vCPUs, summing to 3.6 min.", "r²SCAN relaxation, 2 runs (12 atoms, 120 k-points, spin-polarised): 44 s (5 steps) and 62 s (6 steps) on 16 vCPUs (AMD EPYC).", "r²SCAN single point with band energies (12 atoms, 120 k-points, bands at 200 k-points): 22 s on 16 vCPUs (AMD EPYC).", "Together these used 97 vCPU-minutes."]}}